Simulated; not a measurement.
{"formula": "Zr2VNi", "space_group": "P4/mmm", "property": "relaxed structure and formation energy", "method": {"name": "r²SCAN", "program": "dft", "known_error": "On magnetic metals in our tests, it missed measured formation enthalpies by 0.08 eV per atom and volumes by 2% on average. Its competing phases and elements may have used any of our builds. Put on one zero, their energies agreed within 0.13 meV per atom in nine of ten, but about one magnetic run in fifty ended in another state."}, "notes": ["A learned potential took the relaxation's first steps, and DFT finished it. No distortion of lower symmetry was looked for, except any that an order of spins or orbitals brings, so the crystal may be unstable against one.", "The hull is built from a list of measured and predicted phases of these elements, in the same method. Most of those were relaxed by a learned potential and then loosely by DFT, which in a few left the potential's cell as it was.", "In our tests the cohesive energies of 22 transition metals missed by 0.4 eV per atom on average, and a compound carries its elements' errors in proportion.", "The states at the Fermi level are averaged over about 0.1 eV.", "The formation energy is relative to ω-Zr (lower in r²SCAN than its usual form), bcc V and ferromagnetic fcc Ni.", "Our list of phases has no other structure of this formula, so none was compared.", "r²SCAN can give a metal moments that are too large, or that the real one lacks, and can choose the wrong order."], "structure": {"cell": {"a": 3.3, "c": 6.478}, "sites": [["Zr", "2g", 0, 0, 0.2619], ["V", "1c", 0.5, 0.5, 0], ["Ni", "1d", 0.5, 0.5, 0.5]], "relaxed_in": "r²SCAN", "before_relaxation": {"source": "a calculated one from the Alexandria database", "space_group": "P4/mmm", "cell": {"a": 3.242, "c": 6.62}, "sites": [["Zr", "2g", 0, 0, 0.2536], ["V", "1c", 0.5, 0.5, 0], ["Ni", "1d", 0.5, 0.5, 0.5]]}}, "values": {"formation_energy_eV_per_atom": -0.164, "energy_above_hull_meV_per_atom": 65, "cohesive_energy_eV_per_atom": 5.34, "band_gap_eV": 0.0, "states_at_fermi_level_per_eV_per_atom": 1.15, "unenhanced_sommerfeld_coefficient_mJ_per_K2_per_mol_of_atoms": 2.7, "density_g_per_cm3": 6.88, "volume_Å3_per_atom": 17.63, "magnetic_order": "antiferromagnetic", "kind_of_order_is_decided_in_this_method": true, "net_moment_μB_per_formula_unit": 0.0, "dimensions_of_bonding": 3, "is_polar": false, "nearest_neighbours_Å": {"Zr–Ni": 2.8, "Zr–V": 2.88}, "neighbours": {"Zr": "4 Ni at 2.80 Å, 4 V at 2.88 Å and 6 Zr (1 at 3.09, 4 at 3.30 and 1 at 3.39 Å)", "V": "8 Zr at 2.88 Å, 2 Ni at 3.24 Å and 4 V at 3.30 Å", "Ni": "8 Zr at 2.80 Å and 2 V at 3.24 Å"}, "shortest_distances_of_other_pairs_Å": {"Ni–Ni": 3.3}, "lowest_mixture_of_other_formulas": [{"formula": "Zr2Ni", "space_group": "I4/mcm", "share_of_atoms": 0.75, "formation_energy_eV_per_atom": -0.305, "structure_is_from": "the Materials Project"}, {"formula": "V", "share_of_atoms": 0.25}], "energy_above_that_mixture_meV_per_atom": 65}, "run_times": {"relaxation_and_ground_state": ["The learned potential PET-OMat, first guess at the structure, which DFT may not use (4 atoms): 7 s on 4 vCPUs (Intel Xeon).", "r²SCAN single point, 9 runs: from 9 s (4 atoms, 128 k-points, spin-polarised) to 47 s (16 atoms, 144 k-points, spin-polarised, light settings) on 4 vCPUs (Intel Xeon), summing to 3.3 min.", "r²SCAN single point, 3 runs (spin-polarised): from 22 s (8 atoms, 1,568 k-points) to 73 s (16 atoms, 784 k-points) on 16 vCPUs (Intel Xeon), summing to 2.2 min.", "r²SCAN relaxation (4 atoms, 512 k-points, spin-polarised, 6 steps): 22 s on 4 vCPUs (Intel Xeon).", "r²SCAN relaxation, 5 runs (spin-polarised): from 7 s (8 atoms, 256 k-points, 6 steps) to 47 s (16 atoms, 128 k-points, 5 steps) on 16 vCPUs, summing to 2.0 min.", "r²SCAN single point with band energies (8 atoms, 1,568 k-points, bands at 157 k-points, spin-polarised): 29 s on 16 vCPUs (Intel Xeon).", "Together these used 90 vCPU-minutes."]}}